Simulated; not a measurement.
{"material": "amorphous W₇₂Y₁₅N₁₃", "family": "amorphous metals", "design": {"base": "W", "second": "N", "second_percent": 13, "third": "Y", "third_percent": 15, "fourth": null, "fourth_percent": 0}, "nominal_atomic_percent": {"N": 13.0, "W": 72.0, "Y": 15.0}, "method": "One cell of this glass, which learned potentials quenched from the melt and DFT then relaxed. One cell's values scatter about the glass's. Where there is nitrogen, springs keep its atoms from pairing while a cell is hot, so a real melt might lose that nitrogen as gas. So fast a quench leaves more disorder than a real glass has, and the composition may really crystallise or unmix. VASP then calculated the cells in r²SCAN at one k-point, without spin. A cell counts as relaxed if no force is over 0.15 eV/Å. For the moduli, our DFT code relaxed the atoms of this cell further, to a tolerance of 0.01 eV/Å, in r²SCAN at one k-point, at VASP's volume and with spin treated as in VASP. Atoms moved by up to 0.77 Å, so the moduli are of a slightly different structure from the other values'. Our DFT code then relaxed the atoms again under each of six strains, at ±1%. A cell gives no moduli if an atom then moves by over 0.15 Å. One k-point is coarse for a metal, so a finer mesh could move the moduli either way. The moduli are Voigt's averages, an upper bound. Neighbours are counted within the mean of their solid-angle shells (but within 0.4 Å of the sum of their covalent radii for a pair with N), and their means are over the atoms. The mean bond length averages each kind of bond's median. The formation energy is from the elements' crystals and molecules, whose runs had their own cutoff and k-meshes, with no correction.", "check_against_measurements": {"summary": "Against measurements on amorphous metals, this method's mean error, and its root-mean-square error in a change, were: density 3% high and 9% (31 cases); Young's modulus 9% low and 17% (58 cases, and 2 with no value). Over amorphous materials of all sorts, they were 1% high and 2% for 50 bond lengths, and 1% high and 13% for 53 coordination numbers. No formation energy or thermal conductivity was compared. Magnetisations were compared almost only for alloys rich in Fe, Co and Ni. The spins start parallel, so a dilute alloy can keep a moment here and really be no ferromagnet, as Co₄₅Y₅₅ did, with 0.12 T. Moduli for which DFT relaxed the atoms under strain, as here, weren't compared with measurements. In those that were, a learned potential proposed how the atoms shift, which relaxes them less fully, and so gives stiffer values. So this record's method is probably further below measured moduli, on average, than that comparison shows.", "properties": {"density": {"bar": "missed, with an error in a change of 9%, against a bar of 5.5% and 80% for predicting no change", "least_change_taken_as_resolved": "10%"}, "Young's modulus": {"bar": "unchecked", "least_change_taken_as_resolved": "22%"}}}, "caution": "Some of these results are doubtful; see the notes after them.", "atoms_in_the_cell": {"N": 13, "W": 72, "Y": 15}, "density_g_per_cm3": 14.262, "youngs_modulus_gpa": 143.797, "mean_coordination": 11.54, "mean_bond_length_angstrom": 2.896, "formation_energy_ev_per_atom": 0.107, "bulk_modulus_gpa": 180.778, "shear_modulus_gpa": 52.58, "failures": [], "structure_from_the_learned_potential": {"cubic_cell_side_angstrom": 11.982, "positions_angstrom": {"N": [[10.157, 11.798, 1.0], [3.559, 5.613, 9.682], [1.467, 1.67, 8.308], [0.406, 4.083, 10.334], [1.188, 9.509, 11.558], [8.845, 1.981, 10.568], [7.892, 7.157, 0.274], [4.788, 6.502, 0.556], [9.948, 10.321, 6.257], [4.627, 0.855, 11.72], [10.298, 7.57, 9.257], [6.789, 3.55, 9.487], [10.264, 7.519, 2.468]], "W": [[3.441, 1.013, 3.592], [11.063, 11.921, 2.928], [10.676, 0.402, 5.979], [6.829, 5.553, 3.358], [1.506, 8.693, 7.334], [5.279, 4.718, 1.4], [5.433, 0.105, 5.07], [0.388, 4.231, 1.866], [5.486, 0.04, 8.094], [4.452, 9.814, 3.181], [3.253, 1.251, 7.003], [3.041, 3.956, 2.673], [2.891, 9.762, 10.665], [0.967, 4.079, 4.58], [3.427, 3.39, 5.716], [8.13, 3.724, 4.91], [0.214, 10.308, 5.354], [1.256, 2.872, 11.933], [7.314, 8.795, 11.003], [11.632, 6.925, 1.164], [9.564, 10.333, 4.285], [8.263, 8.894, 6.282], [9.33, 2.39, 6.915], [5.893, 4.916, 5.912], [7.904, 5.064, 0.716], [3.17, 7.535, 9.127], [6.471, 10.436, 1.021], [6.089, 7.19, 7.425], [5.195, 3.061, 8.289], [10.613, 4.436, 5.913], [7.793, 4.507, 7.8], [4.055, 5.482, 7.63], [2.061, 8.461, 4.398], [3.698, 5.689, 4.559], [6.683, 7.825, 1.804], [1.1, 11.729, 7.556], [1.455, 6.383, 3.046], [11.781, 8.939, 3.04], [1.139, 0.91, 4.872], [5.348, 8.952, 9.175], [5.798, 0.626, 2.492], [8.705, 7.882, 3.637], [2.997, 10.759, 5.523], [7.706, 2.95, 2.408], [8.09, 1.082, 4.407], [7.058, 10.197, 3.729], [8.383, 6.254, 5.746], [11.068, 4.84, 11.579], [1.963, 8.797, 1.308], [0.439, 2.541, 6.687], [8.371, 0.121, 2.076], [1.13, 1.688, 2.338], [5.742, 9.825, 6.34], [6.038, 7.715, 4.661], [8.691, 4.043, 10.345], [8.443, 7.537, 8.584], [1.662, 5.999, 6.358], [5.437, 3.003, 3.816], [3.705, 2.195, 0.891], [10.622, 2.386, 4.085], [4.078, 7.138, 2.462], [4.594, 8.578, 0.17], [3.683, 11.338, 1.033], [9.453, 6.836, 11.016], [5.406, 11.228, 10.722], [1.722, 10.952, 2.957], [7.694, 1.654, 8.817], [3.811, 8.005, 6.284], [6.418, 2.184, 6.354], [3.322, 10.429, 8.141], [7.473, 10.261, 8.698], [8.027, 11.656, 6.581]], "Y": [[6.529, 2.278, 11.597], [8.735, 11.701, 11.052], [11.146, 7.469, 5.68], [10.972, 5.401, 8.583], [2.583, 5.748, 11.874], [2.898, 0.924, 10.059], [0.334, 11.475, 0.127], [10.535, 9.945, 8.353], [9.472, 9.347, 1.143], [2.148, 3.856, 8.937], [10.092, 2.263, 0.738], [11.137, 1.991, 9.396], [9.966, 5.227, 2.999], [5.853, 5.834, 10.379], [0.317, 7.934, 10.364]]}}, "structure_relaxed_by_dft": {"cubic_cell_side_angstrom": 11.976, "positions_angstrom": {"N": [[10.124, 11.827, 0.992], [3.421, 5.703, 9.684], [1.598, 1.642, 8.32], [0.664, 4.019, 10.426], [1.131, 9.649, 11.631], [8.915, 2.011, 10.524], [7.956, 7.175, 0.299], [4.594, 6.415, 0.488], [9.979, 10.187, 6.215], [4.65, 0.837, 11.74], [10.324, 7.538, 9.215], [6.872, 3.664, 9.412], [10.197, 7.528, 2.359]], "W": [[3.451, 1.029, 3.686], [11.024, 11.93, 2.923], [10.681, 0.367, 6.012], [6.716, 5.563, 3.366], [1.529, 9.137, 7.445], [5.226, 4.717, 1.392], [5.431, 0.019, 5.108], [0.377, 4.216, 1.904], [5.828, 0.132, 8.34], [4.416, 9.813, 3.058], [3.365, 1.211, 6.977], [2.947, 3.923, 2.702], [2.833, 9.797, 10.706], [0.858, 4.041, 4.592], [3.417, 3.393, 5.724], [8.138, 3.655, 4.836], [0.174, 10.308, 5.314], [1.342, 2.81, 0.016], [7.158, 8.75, 11.097], [11.674, 6.888, 1.187], [9.525, 10.346, 4.27], [8.21, 8.849, 6.202], [9.421, 2.401, 6.826], [5.956, 4.827, 5.926], [7.739, 5.076, 0.7], [2.883, 7.627, 9.216], [6.455, 10.456, 1.07], [6.175, 7.161, 7.296], [5.281, 3.218, 8.175], [10.582, 4.526, 5.871], [7.897, 4.64, 7.746], [4.087, 5.67, 7.717], [2.095, 8.464, 4.42], [3.828, 5.677, 4.551], [6.726, 7.836, 1.802], [1.038, 11.787, 7.499], [1.435, 6.364, 3.097], [11.79, 8.803, 3.1], [1.133, 0.937, 4.88], [5.193, 8.697, 9.169], [5.77, 0.6, 2.54], [8.692, 7.895, 3.576], [2.966, 10.753, 5.499], [7.594, 2.898, 2.353], [8.087, 0.968, 4.452], [7.019, 10.161, 3.737], [8.384, 6.23, 5.614], [11.236, 4.885, 11.522], [1.882, 8.804, 1.313], [0.451, 2.469, 6.746], [8.331, 0.193, 2.021], [1.175, 1.613, 2.313], [5.638, 9.769, 6.374], [5.9, 7.715, 4.597], [8.738, 4.2, 10.378], [8.528, 7.351, 8.488], [1.783, 5.882, 6.13], [5.431, 3.018, 3.803], [3.837, 2.233, 0.974], [10.635, 2.398, 4.122], [4.009, 7.113, 2.405], [4.528, 8.531, 0.177], [3.615, 11.382, 1.038], [9.405, 6.72, 10.977], [5.348, 11.127, 10.765], [1.691, 10.933, 2.981], [7.823, 1.882, 8.769], [3.622, 7.967, 6.491], [6.486, 2.105, 6.372], [3.63, 10.539, 8.179], [7.405, 9.854, 8.697], [8.004, 11.516, 6.606]], "Y": [[6.525, 2.212, 11.46], [8.691, 11.694, 10.956], [11.126, 7.577, 5.865], [11.162, 5.396, 8.59], [2.462, 5.728, 11.807], [2.974, 0.959, 10.068], [0.27, 11.598, 0.067], [10.507, 9.92, 8.37], [9.517, 9.405, 1.116], [2.297, 3.798, 8.862], [10.038, 2.319, 0.682], [11.215, 2.036, 9.475], [9.864, 5.237, 2.904], [5.7, 5.729, 10.361], [0.216, 8.042, 10.471]]}}, "notes_on_the_results": {"known_limit": "A later test found that the cells of amorphous W₇₂Y₁₅N₁₃ have partly unmixed. On average, W is 88% of the atoms in a cell's richer half and 54% in the other, where a random mix would give about 80% and 64%. The means over the cells may therefore depend on their size, and needn't be a uniform film's."}, "run_times": ["tight r²SCAN relaxation in our DFT code, 6 runs (100 atoms): 47 to 205 s each on 16 vCPUs (AMD EPYC, Intel Xeon).", "r²SCAN relaxations in our DFT code at a strain of each sign, 11 runs (100 atoms): 74 to 214 s each on 16 vCPUs (AMD EPYC, Intel Xeon)."]}